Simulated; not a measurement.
{"material": "amorphous Cu₅₇Y₄₃", "family": "amorphous metals", "design": {"base": "Cu", "second": "Y", "second_percent": 43, "third": null, "third_percent": 0, "fourth": null, "fourth_percent": 0}, "nominal_atomic_percent": {"Cu": 57.0, "Y": 43.0}, "method": "One cell of this glass, which learned potentials quenched from the melt and DFT then relaxed. One cell's values scatter about the glass's. So fast a quench leaves more disorder than a real glass has, and the composition may really crystallise or unmix. VASP then calculated the cells in r²SCAN at one k-point, without spin. A cell counts as relaxed if no force is over 0.15 eV/Å. For the moduli, our DFT code relaxed the atoms of this cell further, to a tolerance of 0.01 eV/Å, in r²SCAN at one k-point, at VASP's volume and with spin treated as in VASP. Atoms moved by up to 0.38 Å, so the moduli are of a slightly different structure from the other values'. Our DFT code then relaxed the atoms again under each of six strains, at ±1%. A cell gives no moduli if an atom then moves by over 0.15 Å. One k-point is coarse for a metal, so a finer mesh could move the moduli either way. The moduli are Voigt's averages, an upper bound. Neighbours are counted within the mean of their solid-angle shells, and their means are over the atoms. The mean bond length averages each kind of bond's median. The formation energy is from the elements' crystals and molecules, whose runs had their own cutoff and k-meshes, with no correction.", "check_against_measurements": {"summary": "Against measurements on amorphous metals, this method's mean error, and its root-mean-square error in a change, were: density 3% high and 9% (31 cases); Young's modulus 9% low and 17% (58 cases, and 2 with no value). Over amorphous materials of all sorts, they were 1% high and 2% for 50 bond lengths, and 1% high and 13% for 53 coordination numbers. No formation energy or thermal conductivity was compared. Magnetisations were compared almost only for alloys rich in Fe, Co and Ni. The spins start parallel, so a dilute alloy can keep a moment here and really be no ferromagnet, as Co₄₅Y₅₅ did, with 0.12 T. Moduli for which DFT relaxed the atoms under strain, as here, weren't compared with measurements. In those that were, a learned potential proposed how the atoms shift, which relaxes them less fully, and so gives stiffer values. So this record's method is probably further below measured moduli, on average, than that comparison shows.", "properties": {"density": {"bar": "missed, with an error in a change of 9%, against a bar of 5.5% and 80% for predicting no change", "least_change_taken_as_resolved": "10%"}, "Young's modulus": {"bar": "unchecked", "least_change_taken_as_resolved": "22%"}}}, "atoms_in_the_cell": {"Cu": 57, "Y": 43}, "density_g_per_cm3": 6.112, "youngs_modulus_gpa": 38.853, "mean_coordination": 11.82, "mean_bond_length_angstrom": 3.042, "formation_energy_ev_per_atom": -0.157, "bulk_modulus_gpa": 69.131, "shear_modulus_gpa": 13.814, "failures": [], "structure_from_the_learned_potential": {"cubic_cell_side_angstrom": 12.702, "positions_angstrom": {"Cu": [[9.272, 0.302, 9.563], [8.424, 8.499, 1.098], [3.474, 8.689, 1.466], [10.631, 11.178, 8.404], [1.928, 9.335, 11.834], [11.63, 1.273, 12.084], [2.65, 5.562, 5.003], [8.657, 10.702, 2.106], [10.836, 1.059, 4.461], [2.686, 6.402, 2.361], [12.102, 11.999, 0.751], [7.68, 1.769, 0.575], [3.023, 0.056, 2.304], [8.342, 8.643, 3.562], [4.586, 5.403, 3.456], [8.159, 10.871, 9.504], [4.494, 9.516, 7.275], [1.408, 10.638, 1.38], [10.637, 5.081, 7.36], [9.786, 9.115, 9.466], [6.623, 8.726, 5.714], [6.793, 12.138, 0.827], [10.686, 4.903, 12.51], [3.283, 3.913, 10.375], [12.405, 3.77, 8.333], [1.128, 8.017, 0.888], [2.611, 3.424, 0.066], [5.764, 6.869, 10.916], [4.3, 8.69, 11.542], [3.188, 3.208, 5.858], [5.088, 10.26, 9.706], [4.252, 7.14, 7.391], [10.477, 12.289, 2.449], [1.916, 2.298, 8.93], [9.836, 9.154, 11.824], [11.039, 7.785, 3.973], [5.028, 5.445, 9.052], [3.183, 10.582, 3.262], [12.249, 3.195, 3.615], [8.809, 9.912, 7.181], [4.993, 10.733, 5.14], [9.889, 6.935, 8.681], [7.684, 1.863, 8.524], [0.341, 2.725, 1.168], [7.004, 2.312, 6.05], [12.134, 12.146, 6.264], [1.894, 7.609, 6.435], [10.735, 4.95, 9.832], [12.567, 6.326, 8.413], [0.5, 11.192, 8.23], [10.103, 2.763, 8.142], [3.804, 1.685, 11.005], [2.804, 0.958, 6.909], [4.342, 4.52, 1.265], [6.819, 6.649, 4.036], [8.192, 4.213, 0.554], [7.588, 10.836, 5.09]], "Y": [[0.46, 0.056, 3.33], [0.042, 5.516, 1.723], [2.974, 12.16, 9.364], [12.523, 5.732, 5.36], [4.161, 7.976, 4.6], [1.066, 8.599, 3.653], [4.619, 0.857, 4.695], [2.324, 5.063, 7.959], [5.541, 5.032, 6.035], [12.073, 0.942, 9.167], [5.889, 4.036, 11.49], [2.434, 3.314, 3.086], [2.284, 10.964, 6.059], [2.453, 8.635, 9.135], [9.352, 2.76, 11.01], [6.426, 0.337, 10.725], [12.042, 7.247, 11.113], [9.334, 6.14, 2.368], [6.8, 8.149, 8.572], [9.413, 12.079, 12.394], [4.862, 2.422, 8.255], [6.021, 10.125, 2.682], [9.552, 3.555, 5.228], [7.913, 4.658, 8.419], [10.314, 2.496, 1.757], [6.76, 3.742, 3.035], [0.4, 2.239, 6.144], [6.223, 11.702, 7.458], [12.324, 10.66, 10.877], [7.937, 0.446, 3.413], [9.279, 0.356, 6.723], [2.914, 6.307, 12.059], [5.866, 6.877, 1.254], [4.909, 1.622, 1.014], [10.351, 10.507, 4.641], [8.631, 6.522, 11.456], [11.234, 9.283, 1.455], [0.358, 3.754, 11.071], [6.937, 9.645, 11.825], [3.951, 11.122, 0.067], [11.952, 8.845, 7.309], [9.015, 7.156, 5.904], [1.596, 0.708, 12.473]]}}, "structure_relaxed_by_dft": {"cubic_cell_side_angstrom": 12.647, "positions_angstrom": {"Cu": [[9.347, 0.25, 9.545], [8.374, 8.521, 1.116], [3.401, 8.703, 1.486], [10.608, 11.086, 8.22], [1.973, 9.425, 11.758], [11.524, 1.179, 11.955], [2.561, 5.478, 4.92], [8.645, 10.679, 2.226], [10.845, 1.076, 4.455], [2.678, 6.419, 2.296], [12.031, 11.903, 0.776], [7.705, 1.76, 0.588], [3.134, 0.087, 2.352], [8.345, 8.638, 3.582], [4.52, 5.393, 3.425], [8.14, 10.871, 9.457], [4.421, 9.481, 7.299], [1.403, 10.57, 1.344], [10.652, 5.15, 7.334], [9.76, 9.123, 9.434], [6.546, 8.712, 5.733], [6.784, 12.092, 0.87], [10.592, 4.891, 12.453], [3.296, 3.848, 10.313], [12.34, 3.747, 8.307], [1.123, 7.996, 0.765], [2.619, 3.369, 0.016], [5.691, 6.864, 10.831], [4.316, 8.632, 11.65], [3.154, 3.169, 5.794], [5.018, 10.156, 9.716], [4.275, 7.092, 7.396], [10.44, 12.28, 2.486], [1.925, 2.244, 8.943], [9.819, 9.114, 11.779], [10.956, 7.762, 4.0], [4.98, 5.379, 9.016], [3.153, 10.524, 3.251], [12.212, 3.191, 3.533], [8.724, 9.876, 7.125], [4.951, 10.681, 5.13], [9.709, 6.942, 8.664], [7.67, 1.823, 8.506], [0.331, 2.79, 1.094], [7.019, 2.274, 6.016], [12.129, 12.142, 6.243], [1.858, 7.536, 6.438], [10.665, 4.998, 9.784], [12.638, 6.264, 8.476], [0.477, 11.026, 8.192], [10.109, 2.778, 8.066], [3.796, 1.624, 10.993], [2.714, 0.93, 6.88], [4.307, 4.53, 1.211], [6.697, 6.709, 4.008], [8.135, 4.198, 0.571], [7.562, 10.81, 5.036]], "Y": [[0.525, 12.631, 3.322], [0.011, 5.565, 1.684], [2.948, 12.048, 9.347], [12.442, 5.706, 5.263], [4.07, 7.928, 4.647], [1.043, 8.57, 3.596], [4.641, 0.887, 4.721], [2.341, 4.992, 7.912], [5.489, 4.962, 5.992], [12.082, 0.908, 9.088], [5.917, 4.039, 11.4], [2.424, 3.252, 3.013], [2.252, 10.886, 6.057], [2.412, 8.538, 9.134], [9.329, 2.748, 10.898], [6.404, 0.384, 10.67], [11.979, 7.215, 11.084], [9.268, 6.132, 2.359], [6.782, 8.097, 8.56], [9.357, 11.995, 12.382], [4.869, 2.355, 8.199], [5.984, 10.066, 2.675], [9.525, 3.587, 5.16], [7.899, 4.632, 8.378], [10.283, 2.493, 1.72], [6.713, 3.779, 3.037], [0.408, 2.262, 6.093], [6.226, 11.583, 7.439], [12.238, 10.624, 10.829], [7.931, 0.492, 3.46], [9.243, 0.383, 6.699], [2.864, 6.239, 11.945], [5.786, 6.914, 1.215], [4.968, 1.667, 1.019], [10.353, 10.477, 4.687], [8.552, 6.476, 11.412], [11.203, 9.216, 1.458], [0.317, 3.765, 10.994], [6.942, 9.654, 11.755], [3.989, 11.139, 0.079], [11.89, 8.677, 7.237], [8.89, 7.084, 5.874], [1.554, 0.672, 12.44]]}}, "run_times": ["tight r²SCAN relaxation in our DFT code, 6 runs (100 atoms): 40 to 93 s each on 16 vCPUs (AMD EPYC, Intel Xeon).", "r²SCAN relaxations in our DFT code at a strain of each sign, 21 runs (100 atoms): 73 to 276 s each on 16 vCPUs (AMD EPYC, Intel Xeon)."]}